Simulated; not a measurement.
{"material": "Two layers of CdCl₂, parallel", "series": ["One layer on CdCl₂, parallel, on a common lattice: the upper layer changes", "CdCl₂ on one layer, parallel, on a common lattice: the lower layer changes", "Bilayers of one compound, octahedral (T), with a centre of inversion: the compound changes"], "method": "Plane-wave PAW DFT in VASP, with static nuclei and a dipole correction, for a free-standing stack. It's relaxed in r²SCAN+rVV10 at 380 eV and 12×12 k-points, and again in each of rev-vdW-DF2, optB86b-vdW and LDA, on that method's own lattice. The lattice is the lone layer's. HSE06-D3(BJ) gives single points on the r²SCAN+rVV10 structures, at 350 eV and 9×9 k-points. Levels are generalised Kohn–Sham ones, on the mesh and the lines of symmetry, or for HSE06 on its mesh and at the main method's edges and valleys. Spin–orbit coupling is left out unless it's named, and starts with spin were tried in r²SCAN+rVV10. Each layer's type of structure is assumed, and it may never have been made in that form. The whole upper layer is shifted along the cell's long diagonal, and at each shift only its mean place in the plane is held. Each stacking keeps its symmetry, which in the hollows is threefold. Barriers and stresses are read from a Fourier series through those energies and slopes. Real bilayers switch by moving their walls, so the barrier gives no coercive field. The FFT grids are set by hand, so that compared runs share them, and VASP warns wherever one is under its accurate size.", "definitions": "In the eclipsed stacking the facing anions lie over each other, and the hollow ones are a third and two thirds of the cell's long diagonal from it. A stacking's letters are its planes' sites from the bottom, with capitals for the anions and a space between layers. Two layers are parallel if the sites run the same way from the first plane of each to its second. The binding energy is against the layers alone on the same lattice, per area of one interface, and a spacing is between the facing planes of atoms.", "known_errors": ["Against measurements, r²SCAN+rVV10's mean absolute error, as a share of their mean, is 16% for the steps of BN's and four dichalcogenides' parallel stacks of 2 to 6 layers (chiefly Wang et al., arXiv:2108.07659, and Cao et al., arXiv:2407.20303; 14 values, mostly too low; 18% in changes between like cases, with 13 of 16 the right way; mark met); 2.8% for a BN bilayer's steps up to 1.7 GPa (arXiv:2609.30491; 5 values, mostly too high; 13% in changes between like cases, with 10 of 10 the right way; mark met); 6% for the splittings at K between the layers of WSe₂ (2 values; 36% in changes between like cases, with 1 of 1 the right way; mark met); 7% for bilayers' shear modes (10 values, mostly too low; 29% in changes between like cases, with 4 of 4 the right way; mark met); 6% for their breathing modes (7 values, mostly too low; 48% in changes between like cases, with 5 of 5 the right way; mark met); 51% for a shear wall's width in WS₂ (Weston et al., arXiv:1911.12664, who don't define it; 1 value, too high; mark missed); 0.3% for hexagonal layers' lattice constants, against their bulk crystals' (11 values, mostly too high; 2.2% in changes between like cases, with 53 of 53 the right way; mark met); 1.6% for the distances between layers' middles, against their bulk crystals' (13 values, mostly too high; 3.4% in changes between like cases, with 67 of 67 the right way; mark met). The marks are our own, and were set beforehand.", "Barriers and binding energies weren't checked against measurements. In an early sample of these bilayers, the bridge's energy differs from the RPA's by 6% (40 cases, and 30% at worst) in r²SCAN+rVV10, and by 77% (40 cases, mostly above, and 124% at worst) in HSE06-D3(BJ). Neither the RPA nor HSE06-D3(BJ) has its own spacings, on which that energy depends steeply.", "The LDA has no long-range dispersion. Its binding energies in an early sample of bilayers differ from r²SCAN+rVV10's by 34% (144 cases, mostly below, and 50% at worst).", "In an early sample, Quantum ESPRESSO differs from VASP by 7% (47 cases, mostly below, and at worst −9.9 against +1.9 mV) in the step, and 11% (56 cases, mostly below, and 18% at worst) in the bridge's energy. Each such percentage is the sum of the differences' sizes over the sum of the values'. A later case can differ by more than the sample's worst.", "A Janus layer's own step differs between the codes through Quantum ESPRESSO's potentials, which were made for PBE. In one MoSSe layer its step is 11% under VASP's with PseudoDojo's and 5% over with SG15's, while harder potentials move VASP's by under 2%.", "Band edges and gaps weren't checked against measurements. These methods' gaps, HSE06's included, are usually under a free layer's quasiparticle gap."], "layers_from_the_bottom": [{"layer": "CdCl₂", "structure": "octahedral (T)", "r²SCAN+rVV10": {"own_lattice_constant_A": 3.812, "strain_percent": 0.0, "size_of_its_own_step_V": 0.0}}], "symmetry": "The pair has a centre of inversion at every shift, so no stacking has a dipole, and it isn't a sliding ferroelectric.", "lattice_constant_A": {"r²SCAN+rVV10": 3.812, "rev-vdW-DF2": 3.832, "optB86b-vdW": 3.819, "LDA": 3.747}, "binding_energy_in_the_lower_hollow_meV_per_A2": {"r²SCAN+rVV10": 11.78, "LDA": 7.08}, "stackings": {"first hollow": {"sites": "AbC AbC", "spacing_A": {"r²SCAN+rVV10": 2.98, "rev-vdW-DF2": 2.956, "optB86b-vdW": 2.95, "LDA": 2.838}, "upward_force_left_on_the_upper_layer_eV_per_A_per_cell": {"HSE06-D3(BJ)": -0.023}, "shear_mode_of_rigid_layers_per_cm": {"r²SCAN+rVV10": 16.4, "rev-vdW-DF2": 16.3, "optB86b-vdW": 16.7, "LDA": 16.6}, "breathing_mode_of_rigid_layers_per_cm": {"r²SCAN+rVV10": 31.4, "rev-vdW-DF2": 30.6, "optB86b-vdW": 31.6, "LDA": 31.5}, "gap_eV": {"r²SCAN+rVV10": 4.445, "rev-vdW-DF2": 3.626, "rev-vdW-DF2 with spin–orbit coupling": 3.599, "optB86b-vdW": 3.693, "LDA": 3.699, "HSE06": 5.217}, "valence_and_conduction_edges_against_the_vacuum_above_eV": {"r²SCAN+rVV10": [-8.325, -3.88], "rev-vdW-DF2": [-8.1, -4.474], "rev-vdW-DF2 with spin–orbit coupling": [-8.072, -4.473], "optB86b-vdW": [-8.056, -4.363], "LDA": [-7.953, -4.254], "HSE06": [-8.887, -3.67]}, "their_places": {"r²SCAN+rVV10": ["Γ, with 50% and 50% on the layers from the bottom", "Γ, with 50% and 50% on the layers from the bottom"], "rev-vdW-DF2 with spin–orbit coupling": ["Γ, with 50% and 50% on the layers from the bottom", "Γ, with 50% and 50% on the layers from the bottom"], "HSE06": ["Γ, with 50% and 50% on the layers from the bottom", "Γ, with 50% and 50% on the layers from the bottom"]}}, "second hollow": {"sites": "AbC BcA", "energy_over_the_first_hollow_meV_per_cell": {"r²SCAN+rVV10": -3.02, "rev-vdW-DF2": 0.41, "optB86b-vdW": 0.29, "LDA": -1.38, "HSE06-D3(BJ)": 0.25}, "spacing_A": {"r²SCAN+rVV10": 2.978, "rev-vdW-DF2": 2.975, "optB86b-vdW": 2.967, "LDA": 2.853}, "upward_force_left_on_the_upper_layer_eV_per_A_per_cell": {"HSE06-D3(BJ)": -0.016}, "shear_mode_of_rigid_layers_per_cm": {"r²SCAN+rVV10": 17.0, "rev-vdW-DF2": 15.9, "optB86b-vdW": 16.3, "LDA": 16.6}, "breathing_mode_of_rigid_layers_per_cm": {"r²SCAN+rVV10": 32.5, "rev-vdW-DF2": 31.5, "optB86b-vdW": 32.3, "LDA": 32.7}, "gap_eV": {"r²SCAN+rVV10": 4.451, "rev-vdW-DF2": 3.631, "rev-vdW-DF2 with spin–orbit coupling": 3.605, "optB86b-vdW": 3.698, "LDA": 3.708, "HSE06": 5.22}, "valence_and_conduction_edges_against_the_vacuum_above_eV": {"r²SCAN+rVV10": [-8.328, -3.877], "rev-vdW-DF2": [-8.104, -4.473], "rev-vdW-DF2 with spin–orbit coupling": [-8.077, -4.472], "optB86b-vdW": [-8.06, -4.362], "LDA": [-7.962, -4.254], "HSE06": [-8.89, -3.67]}, "their_places": {"r²SCAN+rVV10": ["Γ, with 50% and 50% on the layers from the bottom", "Γ, with 50% and 50% on the layers from the bottom"], "rev-vdW-DF2 with spin–orbit coupling": ["Γ, with 50% and 50% on the layers from the bottom", "Γ, with 50% and 50% on the layers from the bottom"], "HSE06": ["Γ, with 50% and 50% on the layers from the bottom", "Γ, with 50% and 50% on the layers from the bottom"]}}, "bridge": {"sites": "midway between the hollows", "energy_over_the_first_hollow_meV_per_cell": {"r²SCAN+rVV10": 12.12, "LDA": 11.27, "HSE06-D3(BJ)": 14.82}, "spacing_A": {"r²SCAN+rVV10": 3.104, "LDA": 2.98}, "upward_force_left_on_the_upper_layer_eV_per_A_per_cell": {"HSE06-D3(BJ)": -0.022}}, "eclipsed": {"sites": "AbC CaB", "energy_over_the_first_hollow_meV_per_cell": {"r²SCAN+rVV10": 57.71, "rev-vdW-DF2": 57.28, "optB86b-vdW": 63.48, "LDA": 44.27, "HSE06-D3(BJ)": 67.68}, "spacing_A": {"r²SCAN+rVV10": 3.643, "rev-vdW-DF2": 3.605, "optB86b-vdW": 3.59, "LDA": 3.526}, "upward_force_left_on_the_upper_layer_eV_per_A_per_cell": {"HSE06-D3(BJ)": -0.026}}}, "sliding_between_the_hollows": {"methods_agree_on_the_lower_hollow": "no", "barrier_from_the_lower_hollow_meV_per_cell": {"r²SCAN+rVV10": 15.17, "LDA": 12.66}, "barrier_from_the_lower_hollow_meV_per_A2": {"r²SCAN+rVV10": 1.205, "LDA": 1.041}, "barrier_from_the_higher_hollow_meV_per_cell": {"r²SCAN+rVV10": 12.16, "LDA": 11.28}, "largest_shear_stress_out_of_the_lower_hollow_MPa": {"r²SCAN+rVV10": 269.0, "rev-vdW-DF2": 236.0, "optB86b-vdW": 252.0, "LDA": 243.0}}, "r²SCAN+rVV10_along_the_long_diagonal": {"shift_from_the_eclipsed_stacking_A": [0.0, 1.101, 2.201, 2.751, 3.302, 3.852, 4.402, 5.503], "energy_meV_per_cell": [57.71, 38.0, 0.0, 7.4, 12.12, 5.46, -3.02, 37.5], "spacing_A": [3.643, 3.381, 2.98, 3.056, 3.104, 3.052, 2.978, 3.38]}, "r²SCAN+rVV10_structure_in_the_second_hollow": {"cell_A": [[3.3017, -1.9062, 0.0], [3.3017, 1.9062, 0.0], [0.0, 0.0, 24.0]], "fractional_positions": {"Cl": "0.0000 0.0000 0.3172; 0.6667 0.6667 0.4380; 0.3333 0.3333 0.5620; 0.0000 0.0000 0.6828", "Cd": "0.3333 0.3333 0.3777; 0.6667 0.6667 0.6223"}}, "run_times": ["r²SCAN+rVV10 relaxation in VASP, 6 runs (3 to 6 atoms): 111 to 392 s each on 8 vCPUs (AMD EPYC, Intel Xeon).", "r²SCAN+rVV10 relaxation in VASP, 6 runs (6 atoms): 318 to 582 s each on 16 vCPUs (AMD EPYC, Intel Xeon).", "r²SCAN+rVV10 single point and bands in VASP, 2 runs (6 atoms): 109 to 149 s each on 16 vCPUs (AMD EPYC).", "r²SCAN+rVV10 single points in VASP, 2 runs (6 atoms): 552 to 719 s each on 8 vCPUs (AMD EPYC).", "rev-vdW-DF2 relaxation in VASP, 10 runs (3 to 6 atoms): 44 to 608 s each on 8 vCPUs (AMD EPYC, Intel Xeon).", "rev-vdW-DF2 single point and bands in VASP, 2 runs (6 atoms): 160 to 167 s each on 8 vCPUs (AMD EPYC).", "rev-vdW-DF2 single point and bands with spin–orbit coupling in VASP, 2 runs (6 atoms): 342 to 379 s each on 16 vCPUs (AMD EPYC).", "rev-vdW-DF2 single points in VASP, 2 runs (6 atoms): 233 to 298 s each on 8 vCPUs (AMD EPYC).", "optB86b-vdW relaxation in VASP, 10 runs (3 to 6 atoms): 41 to 410 s each on 8 vCPUs (AMD EPYC, Intel Xeon).", "optB86b-vdW single point and bands in VASP, 2 runs (6 atoms): 120 to 124 s each on 8 vCPUs (AMD EPYC).", "optB86b-vdW single points in VASP, 2 runs (6 atoms): 314 to 412 s each on 8 vCPUs (AMD EPYC).", "LDA relaxation in VASP, 10 runs (3 to 6 atoms): 14 to 302 s each on 8 vCPUs (AMD EPYC, Intel Xeon).", "LDA single point and bands in VASP, 2 runs (6 atoms): 86 to 120 s each on 8 vCPUs (AMD EPYC).", "LDA single points in VASP, 2 runs (6 atoms): 235 to 268 s each on 8 vCPUs (AMD EPYC).", "HSE06-D3(BJ) single point in VASP, 4 runs (6 atoms): 1,024 to 2,560 s each on 32 vCPUs (AMD EPYC).", "r²SCAN+rVV10 single points with spin in VASP, 2 runs (6 atoms): 432 to 627 s each on 8 vCPUs (AMD EPYC).", "r²SCAN+rVV10 single points of the layers, together and alone, in VASP, 2 runs (6 atoms): 277 to 335 s each on 8 vCPUs (AMD EPYC)."]}